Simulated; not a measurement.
{"formula": "TlBa2YCu2O7", "space_group": "P4/mmm", "property": "vacancy", "of": {"defect": "Y vacancy", "charge": 0}, "method": {"name": "r²SCAN supercell, relaxed in a fixed cell", "program": "dft", "known_error": "In 25 pure metals the vacancy's energy was 0.3 eV from the measured one on average and up to 1.1 eV off, and five vacancies other than O's in compounds with a gap were 0.2 to 1.1 eV too low; no alloy or metallic compound was checked, and of magnetic compounds only two oxides, whose O vacancies were 0.3 and 0.9 eV too high."}, "notes": ["Only the neutral defect was calculated, though in a crystal with a gap a charged one may cost less.", "The values leave out spin–orbit coupling.", "The remaining notes are on the crystal's structure and ground state.", "r²SCAN can choose the wrong magnetic order, or give one to a crystal that really has none."], "caution": "The crystal's structure or ground state is in some doubt; see the notes after the results.", "values": {"formation_energy_with_its_atom_put_in_its_element_eV": null, "element_as": null, "change_of_net_moment_muB": null}, "structure": {"cell": {"a": 3.842, "c": 12.591}, "sites": [["Tl", "1a", 0, 0, 0], ["Ba", "2h", 0.5, 0.5, 0.207], ["Y", "1d", 0.5, 0.5, 0.5], ["Cu", "2g", 0, 0, 0.3737], ["O", "1c", 0.5, 0.5, 0], ["O", "2g", 0, 0, 0.1649], ["O", "4i", 0, 0.5, 0.3865]], "relaxed_in": "r²SCAN", "starting_structure": "a calculated one from the Materials Project"}, "ground_state": {"method": "r²SCAN", "program": "dft", "energy_above_hull_meV_per_atom": 0, "magnetic_order": "antiferromagnetic"}, "notes_on_the_results": {"notes": ["Its energy isn't settled. The crystal itself has a lower form, into which the defect lets it relax. With the atom put back, the supercell of 104 atoms relaxes to 11 meV per atom under the crystal, or 1.12 eV in all. There O has moved furthest, by 0.38 Å, and to within 0.1 Å the space group is Pbam. In a supercell of 104 atoms that repeats every 10.9 Å, the calculation gave 11.14 eV for the vacancy, against hcp Y (space group P6_3/mmc, ferromagnetic in r²SCAN, unlike the real metal; the moments lower that metal by about 40 meV per Y atom). That is after 0.30 eV was taken off, by an estimate, for electrons or holes that crowd the bands. The vacancy is set against the supercell relaxed without it, which lies 1.12 eV under the undistorted crystal. The cell's net moment changed by 0.62 μB. A lone vacancy's energy in this crystal may be very different, so nothing here counts as a value. A learned potential (PET-OMat) finds the crystal itself ready to distort, as DFT does, so DFT started from the undistorted crystal. There was no general search for other minima, and one may be lower. Five further starting structures for DFT had a new bond between two of the vacancy's anions, or one anion moved into the empty site. One of the first kind gave the lowest form, though those anions moved apart again. Its lead over the other forms may include the crystal's own gain.", "The remaining notes are on the crystal's structure and ground state.", "Without a U, the gap in r²SCAN of a compound with moments on an open d shell can be several times too narrow."]}, "run_times": {"this_property": ["The learned potential PET-OMat, relaxations of a supercell with a vacancy (103 atoms, 1 defect position): 61 s on 16 vCPUs (AMD EPYC).", "r²SCAN relaxation in a fixed cell, 7 runs (8 k-points, spin-polarised): from 2.9 min (104 atoms, 5 steps) to 12 min (103 atoms, 17 steps) on 16 vCPUs (Intel Xeon), summing to 52 min.", "r²SCAN single point, 16 runs (spin-polarised): from 39 s (26 atoms, 144 k-points) to 17 min (103 atoms, 36 k-points) on 16 vCPUs (Intel Xeon), summing to 76 min.", "r²SCAN single point (26 atoms, 32 k-points, spin-polarised): 19 s on 4 vCPUs (AMD EPYC).", "Together these used 34 vCPU-hours.", "Its runs, timed or not, include those on the perfect crystal, but not any shared ones behind its element's energy."]}}